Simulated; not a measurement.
{"formula": "Hf3Ge2P", "space_group": "Immm", "property": "orbital make-up of the electronic states", "method": {"name": "r²SCAN, with Löwdin's projections of the states", "program": "our DFT code", "known_error": "In our tests on 61 crystals, our DFT code and VASP agreed within 0.05 eV on a centre and 1 point on a share nine times in ten, but another choice of orbitals often changes a share by 10 to 60% of itself, and typically moves a centre by 0.1 eV, or by 0.3 for an early metal's d and 0.7 for a metal's p."}, "notes": ["Our DFT code projects the states on free atoms' orbitals, made orthogonal by Löwdin's method, and our own script averages over energy, so counts and shares are approximate.", "A shell's centre is the mean energy of the middle 80% of its filled states, over all its element's atoms, and its marks are the means around their 10% and 90% points. Its count includes its share of the bonds, so a formally empty shell has one too.", "Energies are from the Fermi level, and states are counted down to −17 eV. A shell may have gaps between its marks, so its centre is a mean and needn't be a level. Weight in a distant band can pull a mark far out, and the centre too.", "Densities of states are of both spins, and are converged to about 5%, except beside narrow peaks and in dips. Those at the Fermi level are averaged over about 0.1 eV, so beside a steep edge they take in its tail.", "The rest of the states lies in shells that aren't named, such as most elements' outer s, or in no orbital, as between the atoms. Most metals' empty p shells aren't projected on, so their neighbours' counts and shares take in part of that weight.", "These states are calculated without spin–orbit coupling, which would split Hf 5d."], "structure": {"cell": {"a": 3.78, "b": 5.351, "c": 11.367}, "sites": [["Hf", "2a", 0, 0, 0], ["Hf", "4i", 0, 0, 0.3394], ["Ge", "4j", 0.5, 0, 0.1685], ["P", "2d", 0.5, 0, 0.5]], "relaxed_in": "r²SCAN", "starting_structure": "a calculated one from the Alexandria database"}, "values": {"filled_shells": {"Hf 5d": {"electrons_per_atom": 3.0, "centre_eV": -3.34, "lower_mark_eV": null, "upper_mark_eV": -1.1}, "Ge 4s": {"electrons_per_atom": 1.3, "centre_eV": -9.31, "lower_mark_eV": -10.2, "upper_mark_eV": -6.9}, "Ge 4p": {"electrons_per_atom": 3.1, "centre_eV": -3.01, "lower_mark_eV": -5.4, "upper_mark_eV": -1.3}, "P 3p": {"electrons_per_atom": 3.8, "centre_eV": -4.31, "lower_mark_eV": -5.7, "upper_mark_eV": -2.4}}, "states_at_the_fermi_level_per_eV_per_atom": 0.33, "mean_states_per_eV_per_atom_in_ranges_from_the_fermi_level": {"−1.5 to 0 eV": 0.25, "−0.3 to 0 eV": 0.29, "0 to 0.3 eV": 0.33, "0 to 1.5 eV": 0.45}, "shares_at_the_fermi_level_percent": {"Hf 5d": 69, "Ge 4p": 20, "P 3p": 5, "Ge 4s": 1, "the rest": 6}, "states_at_the_fermi_level_per_eV_per_atom_of_its_element": {"Hf 5d": 0.45, "Ge 4s": 0.008, "Ge 4p": 0.2, "P 3p": 0.093}}, "ground_state": {"method": "r²SCAN", "program": "our DFT code", "energy_above_hull_meV_per_atom": 16, "magnetic_order": "none"}, "notes_on_the_results": {"notes": ["Part of Hf 5d lies far down, among the s bands, which pull its lower mark down to −8.3 eV, so that isn't given as a value.", "Within 1.5 eV of the Fermi level the density of states, per eV and atom and averaged over about 0.1 eV, is highest (0.64) at the upper end of that range. Within 1.5 eV of the Fermi level it is lowest (0.18) at −0.75 eV."]}, "run_times": {"this_property": ["Our DFT code, r²SCAN single point with density of states (6 atoms, 10×10×10 k-mesh, 18×18×18 k-mesh for the density of states): 38 s on 16 vCPUs (AMD EPYC)."]}}